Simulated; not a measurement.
{"material": "amorphous SiO₂/largely crystalline HfO₂ with an oxide layer of 50% B and 50% Ca", "family": "dipole layers between amorphous silica and largely crystalline hafnia", "design": {"dopant": "Ca", "codopant": "B", "share": 50}, "added_cations_1e14_per_cm2": {"B": 3.63, "Ca": 3.63}, "method": "Learned potentials made this structure. NEP89 quenched the two films, and PET-MAD relaxed them, and then, with every mass set to 25 u, melted the middle of the stack at 5000 K, held it at 3200 K for 4.5 ps, cooled it to 1400 K in 9 ps and then to 100 K, and relaxed it. r²SCAN at 500 eV (PAW, Γ point, dipole correction) then relaxed it for up to 12 steps, towards 0.12 eV/Å. Atoms tagged 0 stayed where the potentials put them, and those tagged 2 moved as one body. The undoped stacks' and crystalline oxides' values were calculated beforehand in the DFT code, with the same PAW files. A threshold shift is the vacuum step of a blank, which is the same stack with a layer of HfO₂, less this stack's.", "check_against_measurements": "This method missed its check: for six elements, differences between mean shifts were 0.32 V off, where 0.25 was allowed and predicting no change gives 0.44. That supports a large change's direction, and not its size. The other quantities are unchecked. No measured shift was compared for B. No measured shift was compared for Ca.", "limits": "There is no silicon channel, gate metal or fixed charge, and the layer was put at the interface by hand. The potentials have no explicit long-range electrostatics. PET-MAD's energies favour large dipoles more than r²SCAN's do, so it probably exaggerates differences between layers. The slab's free faces can set its gap. The melt's height is fixed by an assumed volume for each oxide, which the added thickness mostly repeats.", "note": "This is one small glass. Its step scatters from glass to glass by 0.6 to 1.2 V, depending on the layer, so only the mean of many is a prediction. A state's shares are as the DFT code divides it among the atoms, and another division would give other shares.", "zero_of_the_shifts": "The blank only adds HfO₂ to HfO₂, which should shift nothing, yet its vacuum step lies 0.26 ± 0.05 V from that of the stack with no layer, for an unknown cause. So the zero of these shifts is unsure by about that much, and those from the blank were mostly more negative than the measured ones.", "threshold_shift_of_all_cells_V": {"mean": -0.657, "standard_error": 0.076, "cells": 128, "mean_from_the_stack_with_no_layer": -0.392}, "r2SCAN": {"vacuum_step_hafnia_less_silica_eV": -2.062, "slab_gap_eV": 2.874, "highest_filled_state_shares": {"O": 0.95, "Si": 0.03, "Hf": 0.0, "B": 0.0, "Ca": 0.02}, "lowest_empty_state_shares": {"O": 0.39, "Si": 0.0, "Hf": 0.61, "B": 0.0, "Ca": 0.0}, "threshold_shift_V": 0.891, "largest_force_left_eV_per_angstrom": 0.07, "dopants": {"B": {"effective_coordination_number": 2.92, "oxygen_bond_angstrom": 1.371, "share_of_its_oxygens_on_Si": 0.33, "share_of_its_oxygens_on_Hf": 0.58}, "Ca": {"effective_coordination_number": 4.64, "oxygen_bond_angstrom": 2.311, "share_of_its_oxygens_on_Si": 0.25, "share_of_its_oxygens_on_Hf": 0.69}}, "Si_O_Si_bridges": 44, "oxygens_on_one_Si": 8, "O_O_bonds": 0}, "structure_from_the_learned_potentials": {"cell_angstrom": [10.5, 10.5, 29.0], "elements": "O O O O O Si Si O O O O O O O Si O O Si O O O Si Si Si Si O O Si O O O Si O Si O O O O O O O Si O O O Si O Si O O Si Si O O Si O Si O O Si Si O O O Si O Si O O Si O Si Hf Hf Hf Hf Hf O O O O Hf O O Hf O Hf Hf Hf O O O O Hf O Hf O O O O O O O O O O O O O O O Hf Hf O Hf O Hf O O O Hf O Hf O O O O Hf O Hf O Hf Hf Hf O O O O O O O O O Hf O B O O Ca O O Ca O O B O B Ca O B O Ca", "tags": "111011110011111000011110100010110000011011011000010000010010110001100001212121212122212122111222111222212211211212212212111122111111212212212211111111111111111111", "positions_angstrom": [[2.892, 6.832, 14.967], [2.42, 8.72, 10.864], [2.347, 4.785, 10.205], [6.349, 4.383, 5.914], [6.837, 9.178, 9.175], [3.78, 8.692, 11.748], [3.043, 4.815, 11.702], [4.811, 7.546, 11.333], [3.03, 7.819, 6.266], [0.044, 4.913, 8.645], [0.112, 0.25, 10.036], [7.35, 3.041, 15.895], [7.836, 0.689, 10.833], [6.753, 5.893, 12.198], [3.575, 0.908, 10.848], [4.617, 9.996, 6.435], [5.6, 1.878, 5.92], [1.66, 4.864, 8.701], [2.139, 3.711, 7.669], [2.807, 6.19, 12.557], [7.14, 8.583, 11.677], [6.169, 2.706, 14.875], [2.477, 9.389, 9.374], [7.954, 4.515, 6.178], [6.376, 7.158, 11.263], [3.749, 8.804, 8.615], [10.024, 2.492, 7.6], [2.183, 3.877, 6.048], [6.838, 2.877, 9.54], [4.959, 3.397, 7.994], [4.42, 10.188, 11.572], [2.122, 2.239, 13.146], [3.728, 3.622, 5.618], [8.817, 10.15, 6.315], [9.662, 0.844, 5.583], [1.021, 2.878, 5.452], [1.15, 9.013, 8.613], [5.892, 3.983, 13.894], [6.625, 6.674, 9.721], [2.187, 6.271, 8.106], [2.239, 3.743, 12.593], [6.141, 4.373, 12.36], [5.723, 0.973, 8.393], [9.162, 8.744, 10.124], [2.865, 0.449, 9.485], [6.803, 7.678, 8.465], [1.872, 5.429, 5.639], [10.202, 9.527, 9.097], [5.679, 7.827, 7.296], [4.508, 2.144, 10.428], [5.149, 3.364, 6.366], [10.038, 2.383, 5.972], [9.385, 9.998, 7.816], [8.171, 4.303, 7.794], [5.798, 0.552, 6.811], [7.264, 3.234, 11.916], [9.48, 3.697, 8.542], [8.848, 3.365, 5.432], [2.376, 1.264, 11.852], [4.233, 8.568, 7.101], [7.763, 9.546, 10.465], [9.224, 3.035, 10.039], [7.244, 10.468, 6.431], [8.555, 5.945, 5.662], [9.135, 7.288, 6.381], [4.66, 4.509, 11.629], [5.417, 2.359, 9.106], [8.223, 7.359, 7.74], [0.26, 7.228, 6.559], [1.817, 6.752, 6.594], [8.934, 8.699, 5.58], [7.856, 2.376, 10.653], [1.02, 1.369, 23.132], [7.783, 6.534, 18.135], [3.614, 3.12, 22.047], [10.325, 8.296, 19.486], [8.862, 6.619, 22.023], [6.308, 6.78, 19.444], [2.498, 4.868, 21.751], [6.302, 9.945, 19.526], [7.743, 4.87, 21.739], [2.713, 3.105, 18.094], [4.985, 3.124, 23.52], [7.427, 10.114, 23.557], [6.279, 1.368, 23.143], [9.087, 10.18, 19.917], [3.615, 6.621, 22.044], [8.098, 3.058, 17.677], [8.86, 10.119, 22.022], [2.171, 3.117, 23.568], [9.922, 3.237, 16.395], [3.874, 6.645, 19.932], [7.964, 10.374, 16.178], [6.28, 4.869, 23.14], [10.229, 3.119, 23.498], [1.024, 4.867, 23.133], [4.836, 2.609, 15.813], [1.038, 6.754, 19.075], [1.984, 10.015, 16.191], [5.024, 1.376, 21.561], [5.025, 8.37, 21.56], [7.428, 6.62, 23.554], [2.17, 6.62, 23.56], [3.809, 10.091, 19.915], [7.744, 8.369, 21.736], [10.272, 1.373, 21.542], [7.204, 6.72, 16.213], [9.242, 1.236, 17.887], [10.272, 8.373, 21.544], [9.366, 5.066, 17.709], [3.88, 1.311, 17.979], [6.281, 8.367, 23.138], [7.408, 10.112, 14.376], [7.428, 3.12, 23.556], [1.023, 8.37, 23.131], [3.84, 4.812, 17.9], [3.613, 10.122, 22.043], [4.984, 10.122, 23.515], [3.666, 8.501, 17.746], [2.169, 10.12, 23.564], [2.532, 10.262, 18.036], [9.092, 6.502, 19.922], [5.184, 1.201, 19.482], [6.801, 1.653, 18.415], [10.23, 6.62, 23.498], [4.984, 6.621, 23.52], [9.227, 3.167, 19.734], [4.988, 8.355, 19.314], [6.117, 8.573, 15.074], [5.095, 5.03, 19.418], [2.497, 2.812, 16.066], [0.125, 4.954, 19.48], [8.861, 3.12, 22.024], [10.477, 1.43, 19.437], [2.496, 1.372, 21.748], [10.272, 4.868, 21.546], [6.868, 4.567, 18.439], [2.499, 8.373, 21.75], [5.022, 4.874, 21.561], [1.342, 3.316, 19.671], [10.228, 10.125, 23.497], [7.743, 1.369, 21.745], [8.963, 8.323, 18.029], [7.842, 10.168, 18.16], [1.125, 4.616, 17.454], [6.564, 7.914, 16.202], [4.213, 3.107, 19.842], [3.421, 1.927, 14.078], [0.31, 1.178, 15.828], [6.395, 8.488, 17.489], [1.343, 1.497, 17.976], [0.175, 0.126, 12.156], [1.034, 9.882, 19.31], [3.295, 8.384, 13.271], [10.373, 4.312, 16.991], [0.722, 1.767, 13.702], [3.567, 2.47, 15.339], [2.519, 6.481, 17.238], [6.442, 1.317, 14.08], [2.964, 7.012, 13.653], [9.088, 10.026, 13.545], [3.793, 8.994, 15.392]]}, "structure_after_r2SCAN": {"cell_angstrom": [10.5, 10.5, 29.0], "elements": "O O O O O Si Si O O O O O O O Si O O Si O O O Si Si Si Si O O Si O O O Si O Si O O O O O O O Si O O O Si O Si O O Si Si O O Si O Si O O Si Si O O O Si O Si O O Si O Si Hf Hf Hf Hf Hf O O O O Hf O O Hf O Hf Hf Hf O O O O Hf O Hf O O O O O O O O O O O O O O O Hf Hf O Hf O Hf O O O Hf O Hf O O O O Hf O Hf O Hf Hf Hf O O O O O O O O O Hf O B O O Ca O O Ca O O B O B Ca O B O Ca", "tags": "111011110011111000011110100010110000011011011000010000010010110001100001212121212122212122111222111222212211211212212212111122111111212212212211111111111111111111", "positions_angstrom": [[2.973, 6.87, 15.033], [2.445, 8.663, 10.869], [2.366, 4.8, 10.214], [6.349, 4.383, 5.914], [6.834, 9.17, 9.174], [3.811, 8.643, 11.74], [3.047, 4.795, 11.726], [4.818, 7.473, 11.34], [3.03, 7.819, 6.266], [0.044, 4.913, 8.645], [0.114, 0.232, 10.064], [7.428, 3.182, 16.054], [7.825, 0.669, 10.807], [6.788, 5.848, 12.159], [3.605, 0.87, 10.874], [4.617, 9.996, 6.435], [5.6, 1.878, 5.92], [1.66, 4.864, 8.701], [2.139, 3.711, 7.669], [2.826, 6.141, 12.647], [7.146, 8.526, 11.644], [6.266, 2.831, 15.008], [2.475, 9.366, 9.389], [7.954, 4.515, 6.178], [6.391, 7.113, 11.237], [3.749, 8.804, 8.615], [10.024, 2.492, 7.6], [2.183, 3.877, 6.048], [6.824, 2.884, 9.548], [4.959, 3.397, 7.994], [4.466, 10.131, 11.547], [2.193, 2.229, 13.202], [3.728, 3.622, 5.618], [8.817, 10.15, 6.315], [9.662, 0.844, 5.583], [1.021, 2.878, 5.452], [1.15, 9.013, 8.613], [6.016, 4.051, 13.96], [6.611, 6.644, 9.689], [2.187, 6.271, 8.106], [2.212, 3.7, 12.564], [6.17, 4.345, 12.388], [5.723, 0.973, 8.393], [9.164, 8.728, 10.105], [2.84, 0.428, 9.539], [6.803, 7.678, 8.465], [1.872, 5.429, 5.639], [10.202, 9.527, 9.097], [5.679, 7.827, 7.296], [4.51, 2.119, 10.435], [5.149, 3.364, 6.366], [10.038, 2.383, 5.972], [9.385, 9.998, 7.816], [8.171, 4.303, 7.794], [5.798, 0.552, 6.811], [7.251, 3.173, 11.936], [9.48, 3.697, 8.542], [8.848, 3.365, 5.432], [2.464, 1.193, 11.961], [4.233, 8.568, 7.101], [7.766, 9.518, 10.466], [9.212, 3.03, 10.036], [7.244, 10.468, 6.431], [8.555, 5.945, 5.662], [9.135, 7.288, 6.381], [4.66, 4.454, 11.71], [5.41, 2.356, 9.108], [8.223, 7.359, 7.74], [0.26, 7.228, 6.559], [1.817, 6.752, 6.594], [8.934, 8.699, 5.58], [7.846, 2.354, 10.644], [1.239, 1.471, 23.287], [7.986, 6.605, 18.302], [3.834, 3.221, 22.202], [10.519, 8.379, 19.637], [9.082, 6.721, 22.179], [6.496, 6.89, 19.568], [2.717, 4.97, 21.907], [6.502, 10.06, 19.714], [7.962, 4.972, 21.894], [2.908, 3.19, 18.229], [5.204, 3.225, 23.676], [7.647, 10.215, 23.712], [6.499, 1.469, 23.298], [9.292, 10.29, 20.066], [3.835, 6.723, 22.199], [8.257, 3.152, 17.798], [9.08, 10.221, 22.178], [2.391, 3.218, 23.723], [10.059, 3.351, 16.52], [4.078, 6.754, 20.084], [8.227, 10.424, 16.312], [6.499, 4.971, 23.296], [10.449, 3.22, 23.654], [1.243, 4.968, 23.289], [4.902, 2.77, 15.904], [1.218, 6.84, 19.205], [2.175, 10.124, 16.321], [5.244, 1.477, 21.717], [5.244, 8.471, 21.715], [7.648, 6.721, 23.71], [2.39, 6.721, 23.716], [3.999, 10.194, 20.052], [7.963, 8.47, 21.891], [10.491, 1.474, 21.697], [7.305, 6.868, 16.424], [9.422, 1.344, 18.033], [10.492, 8.475, 21.699], [9.544, 5.175, 17.851], [4.08, 1.408, 18.114], [6.5, 8.468, 23.294], [7.512, 10.207, 14.556], [7.647, 3.222, 23.712], [1.243, 8.472, 23.287], [4.019, 4.91, 18.043], [3.832, 10.224, 22.198], [5.203, 10.224, 23.67], [3.841, 8.574, 17.866], [2.388, 10.222, 23.72], [2.738, 10.346, 18.161], [9.291, 6.591, 20.086], [5.377, 1.3, 19.628], [6.977, 1.74, 18.536], [10.45, 6.722, 23.653], [5.203, 6.722, 23.675], [9.433, 3.27, 19.879], [5.179, 8.468, 19.447], [6.203, 8.7, 15.263], [5.276, 5.134, 19.566], [2.581, 2.856, 16.197], [0.324, 5.034, 19.632], [9.08, 3.222, 22.179], [10.65, 1.51, 19.582], [2.716, 1.473, 21.904], [10.491, 4.969, 21.701], [7.058, 4.657, 18.614], [2.718, 8.475, 21.906], [5.242, 4.976, 21.716], [1.571, 3.439, 19.822], [10.447, 10.227, 23.652], [7.963, 1.47, 21.901], [9.125, 8.408, 18.207], [8.027, 10.264, 18.31], [1.292, 4.693, 17.586], [6.68, 8.07, 16.398], [4.414, 3.208, 19.992], [3.499, 2.041, 14.162], [0.561, 1.335, 15.996], [6.535, 8.697, 17.657], [1.541, 1.584, 18.159], [0.149, 0.182, 12.198], [1.228, 9.942, 19.417], [3.363, 8.36, 13.286], [10.534, 4.411, 17.13], [0.822, 1.727, 13.809], [3.644, 2.572, 15.426], [2.693, 6.559, 17.349], [6.54, 1.406, 14.291], [3.024, 7.001, 13.704], [9.036, 10.025, 13.494], [3.866, 9.03, 15.411]]}, "run_times": ["melt and quench of 2 cells with the learned potential PET-MAD, 64 runs (162 atoms): 2,116 to 6,489 s each on 4 vCPUs (AMD EPYC, Intel Xeon).", "r²SCAN relaxation, 128 runs (162 atoms): 113 to 1,052 s each on 16 vCPUs (AMD EPYC, Intel Xeon).", "HSE06 single point, 4 runs (162 atoms): 430 to 796 s each on 16 vCPUs (AMD EPYC, Intel Xeon)."]}